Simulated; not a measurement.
{"formula": "Cr2MoSiO6", "space_group": "P1", "property": "Bader charges", "method": {"name": "r²SCAN+U (U = 1 eV on Cr and 2.7 eV on Mo), with Bader's analysis of the density", "program": "our DFT code", "known_error": "In our tests on over 100 crystals, our DFT code's and VASP's mean charges of an element differed by 0.01 e in the median, and by about 0.3 e at most, in perchlorates, where our DFT code's match a calculation with all the electrons."}, "notes": ["Sites are numbered by element in the order of the structure's list, and are given only where an element's atoms differ by 0.05 e or more.", "A Bader charge is not an oxidation state: in a salt it's usually smaller, and in an alloy it also counts how the atoms share the space.", "Our own script averages the atoms' charges, and gives any maximum of the density on a bond between two like atoms of a non-metal or metalloid to those atoms.", "The remaining notes are on the crystal's structure and ground state.", "In r²SCAN+U, our DFT code puts Mo₂O₃, of which our lists have no measured sample, 0.2 eV per Mo below a mixture of Mo and MoO₂, with the metal at its fitted energy. VASP, whose U acts on other orbitals, puts it 0.1 eV above. So the energy of a reaction in which trivalent Mo changes its valence is unsure by a few tenths of an eV per Mo, which can bear on the energy above the hull.", "The gap in r²SCAN+U may be too narrow, but a U on Mo or W can also open a gap in a crystal that is really a metal.", "r²SCAN+U can choose the wrong magnetic order, or give one to a crystal that really has none."], "caution": "The crystal's structure or ground state is in some doubt; see the notes after the results.", "values": {"mean_charges_e": {"Cr": 1.67, "Mo": 1.92, "Si": 3.31, "O": -1.43}, "charges_of_unlike_sites_e": {"Cr1": 1.51, "Cr2": 1.83, "O1": -1.44, "O2": -1.42, "O3": -1.46, "O4": -1.42, "O5": -1.43, "O6": -1.39}, "mean_basin_volumes_Å3": {"Cr": 8.6, "Mo": 12.2, "Si": 2.6, "O": 11.3}}, "structure": {"cell": {"a": 4.957, "b": 4.966, "c": 5.391, "alpha": 64.11, "beta": 89.34, "gamma": 60.05}, "sites": [["Cr", "1a", 0, 0, 0], ["Cr", "1a", 0.492, 0.0294, 0.4666], ["Mo", "1a", 0.304, 0.4153, 0.8899], ["Si", "1a", 0.8036, 0.4056, 0.405], ["O", "1a", 0.0672, 0.2371, 0.2099], ["O", "1a", 0.1672, 0.2411, 0.6547], ["O", "1a", 0.4711, 0.4822, 0.2122], ["O", "1a", 0.5798, 0.5532, 0.6322], ["O", "1a", 0.7133, 0.853, 0.2055], ["O", "1a", 0.8853, 0.9466, 0.6627]], "relaxed_in": "r²SCAN+U (U = 1 eV on Cr and 2.7 eV on Mo)", "starting_structure": "a calculated one from the Alexandria database"}, "ground_state": {"method": "r²SCAN+U", "program": "our DFT code", "energy_above_hull_meV_per_atom": 175, "magnetic_order": "ferrimagnetic"}, "notes_on_the_results": {"notes": ["The remaining notes are on the crystal's structure and ground state.", "The lowest calculated mixture of competing phases rests on the fitted energy of Mo, with which that metal's compounds are usually off by 0.1 eV for each of its atoms, and seldom by over 0.3. Alloys and other metal-rich compounds of Mo are left out in r²SCAN+U, and one of them might lower the mixture."]}, "run_times": {"this_property": ["Our DFT code, r²SCAN+U single point with Bader charges (10 atoms, 432 k-points, spin-polarised): 55 s on 16 vCPUs (AMD EPYC)."]}}